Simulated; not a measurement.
{"formula": "Ni12GeSi3", "space_group": "P4/mmm", "property": "relaxed structure and formation energy", "method": {"name": "r²SCAN", "program": "dft", "known_error": "On alloys and other crystals with few anions or none in our tests, it missed measured formation enthalpies by 0.05 eV per atom and volumes by 1.5% on average. Its competing phases and elements may have used any of our builds. Put on one zero, their energies agreed within 0.13 meV per atom in nine of ten, but about one magnetic run in fifty ended in another state."}, "notes": ["A learned potential took the relaxation's first steps, and DFT finished it. No distortion of lower symmetry was looked for, except any that an order of spins or orbitals brings, so the crystal may be unstable against one.", "The hull is built from a list of measured and predicted phases of these elements, in the same method. Most of those were relaxed by a learned potential and then loosely by DFT, which in a few left the potential's cell as it was.", "In our tests the cohesive energies of 22 transition metals missed by 0.4 eV per atom on average, and a compound carries its elements' errors in proportion.", "The states at the Fermi level are averaged over about 0.1 eV.", "A label such as Ni1 counts that element's sites, in the structure's order.", "The formation energy is relative to ferromagnetic fcc Ni, diamond Ge and diamond Si.", "Our list of phases has no other structure of this formula, so none was compared."], "values": {"formation_energy_eV_per_atom": -0.388, "energy_above_hull_meV_per_atom": 1, "cohesive_energy_eV_per_atom": 5.0, "band_gap_eV": 0.0, "states_at_fermi_level_per_eV_per_atom": 0.51, "unenhanced_sommerfeld_coefficient_mJ_per_K2_per_mol_of_atoms": 1.21, "density_g_per_cm3": 8.47, "volume_Å3_per_atom": 10.55, "magnetic_order": "none", "dimensions_of_bonding": 3, "is_polar": false, "nearest_neighbours_Å": {"Ni–Ni": 2.44, "Ni–Si": 2.44, "Ni–Ge": 2.46}, "neighbours": {"Ni1": "4 Ge at 2.46 Å and 8 Ni at 2.51 Å [cuboctahedron]", "Ni2, Ni3 and Ni5": "8 Ni at 2.44 to 2.46 Å and 4 Si at 2.45 to 2.46 Å [cuboctahedron]", "Ni4": "2 Si at 2.44 Å, 8 Ni (2 at 2.44, 4 at 2.46 and 2 at 2.51 Å) and 2 Ge at 2.51 Å [cuboctahedron]", "Ge": "12 Ni (4 at 2.46 and 8 at 2.51 Å) [cuboctahedron]", "Si1 and Si2": "12 Ni at 2.44 to 2.46 Å [cuboctahedron]"}, "shortest_distances_of_other_pairs_Å": {"Si–Si": 3.45, "Ge–Ge": 3.48, "Ge–Si": 3.52}, "lowest_mixture_of_other_formulas": [{"formula": "Ni3Si", "space_group": "Pm-3m", "share_of_atoms": 0.75, "formation_energy_eV_per_atom": -0.437, "structure_is_from": "the Materials Project"}, {"formula": "Ni3Ge", "space_group": "Pm-3m", "share_of_atoms": 0.25, "formation_energy_eV_per_atom": -0.244, "structure_is_from": "the Materials Project"}], "energy_above_that_mixture_meV_per_atom": 1}, "structure": {"cell": {"a": 3.482, "c": 13.927}, "sites": [["Ni", "1a", 0, 0, 0], ["Ni", "1b", 0, 0, 0.5], ["Ni", "2g", 0, 0, 0.2527], ["Ni", "4i", 0, 0.5, 0.1297], ["Ni", "4i", 0, 0.5, 0.3763], ["Ge", "1c", 0.5, 0.5, 0], ["Si", "1d", 0.5, 0.5, 0.5], ["Si", "2h", 0.5, 0.5, 0.2524]], "relaxed_in": "r²SCAN", "before_relaxation": {"source": "a guess, made by putting other elements into another crystal's structure, and relaxing or resizing it with learned potentials", "space_group": "P4/mmm", "cell": {"a": 3.483, "c": 13.9}, "sites": [["Ni", "1a", 0, 0, 0], ["Ni", "1b", 0, 0, 0.5], ["Ni", "2g", 0, 0, 0.2529], ["Ni", "4i", 0, 0.5, 0.1298], ["Ni", "4i", 0, 0.5, 0.3764], ["Ge", "1c", 0.5, 0.5, 0], ["Si", "1d", 0.5, 0.5, 0.5], ["Si", "2h", 0.5, 0.5, 0.2524]]}}, "notes_on_the_results": {"notes": ["The relaxed crystal is itself among the listed phases, one built by analogy with a form of Ni₁₂Sn₃Ge.", "No lower state came from starting with parallel spins."]}, "run_times": {"relaxation_and_ground_state": ["The learned potential PET-OMat, first guess at the structure, which DFT may not use (16 atoms): 9 s on 4 vCPUs (AMD EPYC).", "r²SCAN single point, 4 runs (16 atoms): from 11 s (196 k-points, light settings) to 23 s (196 k-points, spin-polarised, light settings) on 4 vCPUs, summing to 70 s.", "r²SCAN single point (16 atoms, 1,350 k-points): 18 s on 16 vCPUs (AMD EPYC).", "r²SCAN relaxation (16 atoms, 256 k-points, 5 steps): 13 s on 16 vCPUs (AMD EPYC).", "r²SCAN single point with band energies (16 atoms, 256 k-points, bands at 141 k-points): 15 s on 16 vCPUs (AMD EPYC).", "Together these used 18 vCPU-minutes."]}}